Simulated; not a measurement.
{"formula": "Na3AgU2Te6", "space_group": "C2/m", "property": "altermagnetism and spin splitting", "method": {"name": "r²SCAN+rVV10", "program": "dft", "known_error": "Its classing of a given order agreed with a second analysis for all 137 antiferromagnets in our tests, so it is as sure as the calculated order and structure."}, "notes": ["These values belong to the calculated collinear order, which may well not be the real one, and another order would have others.", "The values leave out spin–orbit coupling.", "The remaining notes are on the crystal's structure and ground state.", "A partly filled 5f shell has several states in r²SCAN, and a calculation can end in one that is up to 0.1 eV per atom above the lowest, with another gap and another ranking of the magnetic orders.", "The moments on uranium are the spins alone, without the orbital moment, which opposes the spin and is usually as large or larger. The real moments on uranium, and their order, may be quite different, or they may vanish.", "r²SCAN+rVV10 can choose the wrong magnetic order, or give one to a crystal that really has none."], "caution": "The crystal's structure or ground state is in some doubt; see the notes after the results.", "structure": {"cell": {"a": 7.576, "b": 13.204, "c": 7.836, "beta": 108.87}, "sites": [["Na", "2a", 0, 0, 0], ["Na", "4g", 0, 0.3343, 0], ["Ag", "2d", 0, 0.5, 0.5], ["U", "4h", 0, 0.1666, 0.5], ["Te", "4i", 0.2414, 0, 0.7373], ["Te", "8j", 0.247, 0.3314, 0.7338]], "relaxed_in": "r²SCAN+rVV10", "starting_structure": "a calculated one from the Alexandria database"}, "values": {"is_altermagnet": false, "largest_spin_moment_within_a_sphere_μB": 2.25}, "ground_state": {"method": "r²SCAN+rVV10", "program": "dft", "energy_above_hull_meV_per_atom": 38, "magnetic_order": "antiferromagnetic"}, "notes_on_the_results": {"notes": ["In the calculated order, spins are parallel out to 4.38 Å, and opposed in all of the U–U pairs at 4.40 Å. The real crystal's pattern can be another.", "It isn't an altermagnet, since a translation takes one spin's atoms to the other's, which makes the two spins' bands the same at every k-point. None of the orders that were searched is one.", "The remaining notes are on the crystal's structure and ground state.", "The ground state's band edges weren't searched for again with spin–orbit coupling, so its gap with that may be too wide.", "In r²SCAN+rVV10, a gap as narrow as this crystal's is often half the real one, or less."]}}